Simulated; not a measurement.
{"formula": "Sr6CaHf(BO3)6", "space_group": "R-3", "property": "point defect", "of": {"defect": "Li on Sr's site"}, "method": {"name": "HSE06 supercell at one k-point, with the atoms held where r²SCAN left them after a search in PBEsol, and corrected for its size", "program": "VASP 6.6.1, with our DFT code for the band gap and the permittivities, and pydefect 0.10.1 for the correction", "known_error": "Only two deep acceptors' levels were checked, which were 0.06 and 0.13 eV deeper than measured; it binds localised holes less deeply than our study in r²SCAN, by up to 2 eV in the widest gaps."}, "notes": ["Charges from +1 to −1 were calculated, in a supercell of 128 atoms whose images lie 12.3 Å apart. There, at one mean-value k-point, away from Γ, VASP relaxed eight defect structures with PBEsol, and then, with r²SCAN, the best at each charge that the defect held. A relaxation stops, often at its first step in the second functional, once it is predicted to gain under 4 meV more in the first or 8 meV in the second, and that gain is counted. One that runs out of steps may have up to 50 meV left. The size correction (after Kumagai and Oba) uses a static permittivity of 11.5 to 11.7 by axis.", "Only the nearest neighbours are listed, so longer bonds may be left out.", "The remaining notes are on the crystal's structure and ground state.", "The gap in r²SCAN is typically 20 to 30% too narrow, by our tests."], "caution": "Some of these results are doubtful; see the notes after them.", "structure": {"cell": {"a": 12.291, "c": 9.325}, "sites": [["Sr", "18f", 0.0362, 0.4666, 0.3128], ["Ca", "3a", 0, 0, 0], ["Hf", "3b", 0, 0, 0.5], ["B", "18f", 0.0597, 0.1961, 0.2376], ["O", "18f", 0.0068, 0.2641, 0.1906], ["O", "18f", 0.0345, 0.8669, 0.1538], ["O", "18f", 0.0437, 0.1587, 0.3825]], "relaxed_in": "r²SCAN", "starting_structure": "a calculated one from the Materials Cloud three-dimensional crystals database, as copied in the data set Massive Atomic Diversity"}, "values": {"host_band_gap_eV": 6.46, "stable_charges": [0, -1], "further_charges_may_be_stable": true, "transition_levels": [{"charges": "0/-1", "above_valence_band_eV": 0.85, "below_conduction_band_eV": 5.61}]}, "ground_state": {"method": "r²SCAN", "program": "our DFT code", "energy_above_hull_meV_per_atom": 0, "magnetic_order": "none"}, "notes_on_the_results": {"notes": ["VASP then ran HSE06 on two of the defect's structures and on the perfect cell, with the atoms held. Those are the states that were stable in r²SCAN or might become so, and the hybrid hasn't tested any other charge. The valence-band top is the perfect cell's highest level, moved by r²SCAN's step from its k-point to the true top, and the gap of 6.5 eV is HSE06's by our DFT code. These values leave out spin–orbit coupling, which narrows the ground state's gap by 0.03 eV.", "As the Fermi level rises through the gap, the defect's charge goes from 0 to −1. (0/−1) lies 0.85 eV above the valence-band top and 5.61 eV below the conduction-band bottom. No positive state was found to be stable in the gap (but no starting structure put a second hole into the first one's distortion).", "Counting from the valence-band top, the study from r²SCAN's energies, in the same gap, has (0/−1) at 1.65 eV. That study's energy at a charge of 0 isn't plain r²SCAN's, whose self-interaction tends to spread a carrier. The trapped hole's energy is taken from its orbital, as calculated in the same structure without that carrier.", "At a charge of −1, it has 3 O at 1.94 to 2.00 Å and 1 B at 2.95 Å, where Sr had 9 O at 2.48 to 2.91 Å and 2 B at 2.95 to 2.99 Å (of which 1 B is now 3.94 Å away and 6 O are now 3.03 to 3.77 Å away), and lies 0.9 Å off the site. At a charge of 0, with one unpaired electron and 92% of the atoms' spin on two O, it has 3 O at 1.89 to 1.99 Å and 1 B at 2.91 Å, where Sr had 9 O at 2.48 to 2.91 Å and 2 B at 2.95 to 2.99 Å (of which 1 B is now 4.01 Å away and 6 O are now 3.20 to 3.81 Å away), and lies 1.0 Å off the site.", "With self-interaction taken out, the study in r²SCAN traps a hole 1.65 eV from the valence-band top, at a charge of 0. Methods can differ by half an eV or more on such a carrier, even on one structure.", "HSE06 often makes so wide a gap too narrow, by a few tenths of an eV or, in the widest, by over 2 eV, so levels may lie further from one edge or both than is given, and one just inside the true gap may be missed."]}, "run_times": {"this_property": ["Our DFT code, HSE06 single point with band energies (32 atoms, 3×3×3 k-mesh, bands at 1 k-point): 1.8 min on 16 vCPUs (AMD EPYC).", "Our DFT code, r²SCAN single point with band energies (32 atoms, 54 k-points, bands at 4 k-points): 8 s on 16 vCPUs (AMD EPYC).", "Our DFT code, r²SCAN DFPT Γ-point phonons, permittivity and Born charges with their ground state (32 atoms, 3×3×3 k-mesh, further k-points of its own for the field's response): 65 s on 16 vCPUs (AMD EPYC).", "pydefect, finite-size charge corrections, 20 runs: 2 to 4 s each on 4 vCPUs, summing to 55 s.", "Its runs, timed or not, include those on the perfect crystal, and the semilocal search for the defect's structures."]}}